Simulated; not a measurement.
{"formula": "Ba3InHf2O9", "space_group": "P-3m1", "property": "orbital make-up of the electronic states", "method": {"name": "r²SCAN, with Löwdin's projections of the states", "program": "our DFT code", "known_error": "In our tests on 61 crystals, our DFT code and VASP agreed within 0.05 eV on a centre and 1 point on a share nine times in ten, but another choice of orbitals often changes a share by 10 to 60% of itself, and typically moves a centre by 0.1 eV, or by 0.3 for an early metal's d and 0.7 for a metal's p."}, "notes": ["Our DFT code projects the states on free atoms' orbitals, made orthogonal by Löwdin's method, and our own script averages over energy, so counts and shares are approximate.", "A shell's centre is the mean energy of the middle 80% of its filled states, over all its element's atoms, and its marks are the means around their 10% and 90% points. Its count includes its share of the bonds, so a formally empty shell has one too.", "What a shell has below the lowest energy that is counted, as in the 2s bands of N, O and F, is left out, so its count can be short.", "Energies are from the Fermi level, and states are counted down to −12 eV, or −17 for Ba 5p and In 5s. A shell may have gaps between its marks, so its centre is a mean and needn't be a level. Weight in a distant band can pull a mark far out, and the centre too.", "Densities of states are of both spins, and are converged to about 5%, except beside narrow peaks and in dips. Those at the Fermi level are averaged over about 0.1 eV, so beside a steep edge they take in its tail.", "The rest of the states lies in shells that aren't named, such as most elements' outer s, or in no orbital, as between the atoms. Most metals' empty p shells aren't projected on, so their neighbours' counts and shares take in part of that weight.", "The empty d shell of Ba is projected on for the shares, and not for the counts.", "The d shell of Ba is wide enough to take in part of the neighbours' states, so its weight at the Fermi level can be too high.", "These states are calculated without spin–orbit coupling, which would split Ba 5p, Hf 5d and In 5p.", "The remaining notes are on the crystal's structure and ground state.", "r²SCAN can give a metal moments that are too large, or that the real one lacks, and can choose the wrong order."], "caution": "The crystal's structure or ground state is in some doubt; see the notes after the results.", "values": {"filled_shells": {"Ba 5p": {"electrons_per_atom": 5.9, "centre_eV": -10.49, "lower_mark_eV": -10.7, "upper_mark_eV": -9.7}, "In 5s": {"electrons_per_atom": 0.5, "centre_eV": -4.88, "lower_mark_eV": -6.7, "upper_mark_eV": -3.8}, "In 5p": {"electrons_per_atom": 0.7, "centre_eV": -2.95, "lower_mark_eV": -6.1, "upper_mark_eV": -1.3}, "Hf 5d": {"electrons_per_atom": 1.8, "centre_eV": -2.59, "lower_mark_eV": -5.1, "upper_mark_eV": -1.5}, "O 2p": {"electrons_per_atom": 5.1, "centre_eV": -1.55, "lower_mark_eV": -3.5, "upper_mark_eV": -0.3}}, "states_at_the_fermi_level_per_eV_per_atom": 0.5, "mean_states_per_eV_per_atom_in_ranges_from_the_fermi_level": {"−1.5 to 0 eV": 1.17, "−0.3 to 0 eV": 0.98, "0 to 0.3 eV": 0.22, "0 to 1.5 eV": 0.044}, "shares_at_the_fermi_level_percent": {"O 2p": 96, "Ba 5d": 1, "the rest": 3}, "states_at_the_fermi_level_per_eV_per_atom_of_its_element": {"Ba 5d": 0.034, "In 5s": 0.001, "In 5p": 0.011, "Hf 5d": 0.012, "O 2p": 0.8}}, "structure": {"cell": {"a": 5.94, "c": 7.296}, "sites": [["Ba", "1a", 0, 0, 0], ["Ba", "2d", "1/3", "2/3", 0.3387], ["In", "1b", 0, 0, 0.5], ["Hf", "2d", "1/3", "2/3", 0.8348], ["O", "3e", 0.5, 0, 0], ["O", "6i", 0.1701, 0.8299, 0.6719]], "relaxed_in": "r²SCAN", "starting_structure": "a calculated one from the Alexandria database"}, "ground_state": {"method": "r²SCAN", "program": "our DFT code", "energy_above_hull_meV_per_atom": 45, "magnetic_order": "ferromagnetic", "kind_of_order_is_decided_in_this_method": false}, "notes_on_the_results": {"notes": ["Within 1.5 eV of the Fermi level the density of states, per eV and atom and averaged over about 0.1 eV, is highest (1.33) at −0.70 eV. It stays above half of that from −1.63 to −0.03 eV, which reaches beyond those 1.5 eV. Within 1.5 eV of the Fermi level it is lowest (0.000) at the upper end of that range.", "The remaining notes are on the crystal's structure and ground state.", "The magnetic order is undecided, since the lowest states are too close to rank with confidence.", "The ground state's Fermi level lies about 0.2 eV below a gap of about 5.0 eV, with 1 hole between them for every 15 atoms. The crystal's carriers and moments are those of holes in its anions' p bands. A functional without exact exchange spreads such holes too far, and so can a hybrid on the same symmetric structure. A real crystal would probably trap them, on single anions or in bonds between two, and not be a magnetic metal."]}, "run_times": {"this_property": ["Our DFT code, r²SCAN single point with density of states, 2 runs (15 atoms, 245 k-points, 1,521-point k-mesh for the density of states, spin-polarised): 50 to 61 s each on 16 vCPUs (AMD EPYC).", "Of these, the runs added for the analysis of the shells (methods run: r²SCAN) used 13 vCPU-minutes.", "Of these, the runs added for the analysis of the Fermi level (methods run: r²SCAN) used 16 vCPU-minutes.", "A calculation may also rest on runs that weren't added for it."]}}